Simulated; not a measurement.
{"formula": "ScIrZn", "space_group": "Cmcm", "property": "electric field gradients and quadrupole couplings", "method": {"name": "r²SCAN", "program": "dft", "known_error": "These runs use's own PAW data, which differ from the ground state's."}, "notes": ["The gradients are for atoms at rest. Vzz is the tensor's principal value of largest size. A coupling is the size of eQVzz/h, for the isotope's tabulated quadrupole moment Q (Stone, IAEA, INDC(NDS)-0833, 2021).", "Spin–orbit coupling is left out, which can move the gradients at and beside Ir. In our tests it moved some heavy elements' by next to nothing, and Bi's in Bi₂Se₃ by over half."], "caution": "Some of these results are doubtful; see the notes after them.", "values": {"sites": {"Sc": {"Vzz_1e21_V_per_m2": 3.08, "asymmetry": 0.05, "isotope": "45Sc", "quadrupole_coupling_size_MHz": 16.4, "highest_NQR_line_MHz": 3.51}, "Ir": {"Vzz_1e21_V_per_m2": 17.6, "asymmetry": 0.66, "Vzz_axis": "along b (towards a neighbouring Sc)", "isotope": "191Ir", "quadrupole_coupling_size_MHz": 348, "highest_NQR_line_MHz": 186}, "Zn": {"Vzz_1e21_V_per_m2": 10.0, "asymmetry": 0.19, "isotope": "67Zn", "quadrupole_coupling_size_MHz": 29.5, "highest_NQR_line_MHz": 8.79}}}, "structure": {"cell": {"a": 4.128, "b": 9.208, "c": 5.277}, "sites": [["Sc", "4c", 0, 0.2857, 0.25], ["Ir", "4c", 0, 0.59, 0.25], ["Zn", "4a", 0, 0, 0]], "relaxed_in": "r²SCAN", "starting_structure": "a calculated one, made by putting other elements into a structure from the Materials Project or the Crystallography Open Database and relaxing it with the learned potential PET-OMat"}, "ground_state": {"method": "r²SCAN", "program": "dft", "energy_above_hull_meV_per_atom": 64, "magnetic_order": "none"}, "notes_on_the_results": {"notes": ["By Löwdin's projections in the DFT code, Ir's d orbitals hold 8.39 electrons, and dxy + dx²−y² − (dxz + dyz)/2 − dz² is −0.06, with z along the axis of Vzz. These counts move charge from anions to cations, so they compare only between sites with like neighbours, and to about 0.03 electron. A positive imbalance makes Vzz more positive, but uneven p orbitals, which aren't counted, often outweigh it.", "The gradient at Ir is less sure than the known error says.", "At Sc and Zn, a coarser mesh of k-points may change the gradient by up to a quarter, or by 0.04 × 10²¹ V/m² where it is small."]}, "run_times": {"this_property": ["r²SCAN single point with electric field gradients (6 atoms, 3,960 k-points): 70 s on 4 vCPUs (Intel Xeon).", "r²SCAN single point with electric field gradients on a coarser k-mesh as a check (6 atoms, 1,764 k-points): 33 s on 4 vCPUs (Intel Xeon).", "r²SCAN single point (6 atoms, 960 k-points): 26 s on 4 vCPUs (AMD EPYC).", "Together these used 8.6 vCPU-minutes."]}}